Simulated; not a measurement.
{"formula": "WMoNi14", "space_group": "P4/mmm", "property": "Bader charges", "method": {"name": "r²SCAN, with Bader's analysis of the density", "program": "our DFT code", "known_error": "In our tests on over 100 crystals, our DFT code's and VASP's mean charges of an element differed by 0.01 e in the median, and by about 0.3 e at most, in perchlorates, where our DFT code's match a calculation with all the electrons."}, "notes": ["Sites are numbered by element in the order of the structure's list, and are given only where an element's atoms differ by 0.05 e or more.", "A Bader charge is not an oxidation state: in a salt it's usually smaller, and in an alloy it also counts how the atoms share the space.", "Our own script averages the atoms' charges, and gives any maximum of the density on a bond between two like atoms of a non-metal or metalloid to those atoms.", "Electrons between the atoms, as in an electride, count as an atom's unless the density has a maximum there.", "The values leave out spin–orbit coupling.", "The remaining notes are on the crystal's structure and ground state.", "r²SCAN can give a metal moments that are too large, or that the real one lacks, and can choose the wrong order."], "caution": "The crystal's structure or ground state is in some doubt; see the notes after the results.", "values": {"mean_charges_e": {"W": 0.86, "Mo": 0.82, "Ni": -0.12}, "charges_of_unlike_sites_e": {"Ni1": 0.01, "Ni2": 0.0, "Ni3": -0.04, "Ni4": -0.25, "Ni5": -0.14}, "mean_basin_volumes_Å3": {"W": 13.1, "Mo": 12.5, "Ni": 10.8}}, "structure": {"cell": {"a": 5.039, "c": 6.96}, "sites": [["W", "1a", 0, 0, 0], ["Mo", "1c", 0.5, 0.5, 0], ["Ni", "1b", 0, 0, 0.5], ["Ni", "1d", 0.5, 0.5, 0.5], ["Ni", "2e", 0, 0.5, 0.5], ["Ni", "2f", 0, 0.5, 0], ["Ni", "8r", 0.2499, 0.2499, 0.2532]], "relaxed_in": "r²SCAN", "starting_structure": "a calculated one from the Alexandria database"}, "ground_state": {"method": "r²SCAN", "program": "our DFT code", "energy_above_hull_meV_per_atom": 43, "magnetic_order": "ferromagnetic", "kind_of_order_is_decided_in_this_method": false}, "notes_on_the_results": {"notes": ["The remaining notes are on the crystal's structure and ground state.", "The magnetic order is undecided, since the lowest states are too close to rank with confidence."]}, "run_times": {"this_property": ["Our DFT code, r²SCAN single point with Bader charges (16 atoms, 1,200 k-points, spin-polarised): 86 s on 16 vCPUs (AMD EPYC)."]}}